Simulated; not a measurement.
{"material": "amorphous SiO₂/largely crystalline HfO₂ with an oxide layer of 75% Ba and 25% Dy", "family": "dipole layers between amorphous silica and largely crystalline hafnia", "design": {"dopant": "Ba", "codopant": "Dy", "share": 25}, "added_cations_1e14_per_cm2": {"Ba": 5.44, "Dy": 1.81}, "method": "Learned potentials made this structure. NEP89 quenched the two films, and PET-MAD relaxed them, and then, with every mass set to 25 u, melted the middle of the stack at 5000 K, held it at 3200 K for 4.5 ps, cooled it to 1400 K in 9 ps and then to 100 K, and relaxed it. r²SCAN in our DFT code at 500 eV (PAW, Γ point, dipole correction) then relaxed it for up to 12 steps, towards 0.12 eV/Å. Atoms tagged 0 stayed where the potentials put them, and those tagged 2 moved as one body. The undoped stacks' and crystalline oxides' values were calculated beforehand in our DFT code, with the same PAW files. A threshold shift is the vacuum step of a blank, which is the same stack with a layer of HfO₂, less this stack's. The learned potential is poor for open 4f shells, so it melted Y in place of Dy, and only the DFT relaxation tells the two apart. There Dy is trivalent, with its 4f electrons held in the core, so their levels are left out of the gap.", "check_against_measurements": "This method missed its check: for six elements, differences between mean shifts were 0.32 V off, where 0.25 was allowed and predicting no change gives 0.44. That supports a large change's direction, and not its size. The other quantities are unchecked. No measured shift was compared for Ba. Measured with Dy alone, in other stacks: about −0.25 V from a 1 nm cap, of which an unknown share reached the interface (Van Elshocht et al., Journal of Vacuum Science and Technology B 27, 209, 2009).", "limits": "There is no silicon channel, gate metal or fixed charge, and the layer was put at the interface by hand. The potentials have no explicit long-range electrostatics. PET-MAD's energies favour large dipoles more than r²SCAN's do, so it probably exaggerates differences between layers. The slab's free faces can set its gap. The melt's height is fixed by an assumed volume for each oxide, which the added thickness mostly repeats.", "note": "This is one small glass. Its step scatters from glass to glass by 0.6 to 1.2 V, depending on the layer, so only the mean of many is a prediction. A state's shares are as our DFT code divides it among the atoms, and another division would give other shares.", "caution": "Some of these results are doubtful; see the notes after them.", "zero_of_the_shifts": "The blank only adds HfO₂ to HfO₂, which should shift nothing, yet its vacuum step lies 0.26 ± 0.05 V from that of the stack with no layer, for an unknown cause. So the zero of these shifts is unsure by about that much, and those from the blank were mostly more negative than the measured ones.", "threshold_shift_of_all_cells_V": {"mean": -1.202, "standard_error": 0.08, "cells": 128, "mean_from_the_stack_with_no_layer": -0.937}, "r2SCAN": {"vacuum_step_hafnia_less_silica_eV": 0.386, "slab_gap_eV": 3.549, "highest_filled_state_shares": {"Si": 0.0, "O": 0.95, "Hf": 0.04, "Ba": 0.02, "Dy": 0.0}, "lowest_empty_state_shares": {"Si": 0.22, "O": 0.69, "Hf": 0.0, "Ba": 0.07, "Dy": 0.01}, "threshold_shift_V": -1.347, "largest_force_left_eV_per_angstrom": 0.423, "dopants": {"Ba": {"effective_coordination_number": 5.25, "oxygen_bond_angstrom": 2.703, "share_of_its_oxygens_on_Si": 0.44, "share_of_its_oxygens_on_Hf": 0.6}, "Dy": {"effective_coordination_number": 4.85, "oxygen_bond_angstrom": 2.23, "share_of_its_oxygens_on_Si": 0.33, "share_of_its_oxygens_on_Hf": 0.56}}, "Si_O_Si_bridges": 44, "oxygens_on_one_Si": 8, "O_O_bonds": 0}, "structure_from_the_learned_potentials": {"cell_angstrom": [10.5, 10.5, 30.0], "elements": "Si O Si O O Si Si O Si O O O O Si O Si O O O O Si O Si O O Si Si Si O O O O Si O O Si O O O Si O O O Si O Si O O O O O O O Si Si O O O O O O O Si Si Si O Si O O Si O O Hf Hf Hf Hf Hf O O O Hf Hf O Hf Hf O O O O O O Hf O O O O O O Hf Hf O Hf O O O O O O Hf O O O Hf O Hf O Hf Hf O O O O O Hf O Hf O O O O O Hf Hf O Hf Hf O O O O O O O O Ba Ba O Ba Ba O O Ba O O Ba O Dy O O Dy O", "tags": "11110010100100000000010111100001010100101010001010110011000111111111001122212222211122112112121211111212111212122212112122121212122112212111212211111111111111111", "positions_angstrom": [[7.515, 4.91, 9.221], [5.499, 3.147, 12.589], [3.957, 3.583, 15.794], [1.78, 0.539, 10.522], [0.617, 8.298, 5.966], [5.634, 7.336, 8.647], [6.914, 3.695, 11.964], [6.863, 6.361, 9.096], [0.823, 10.132, 11.485], [8.092, 10.269, 8.042], [0.619, 5.64, 6.102], [5.203, 7.995, 10.071], [3.835, 1.949, 5.476], [0.667, 4.243, 6.932], [4.625, 6.351, 7.821], [8.202, 0.136, 6.448], [4.425, 3.103, 7.717], [7.179, 9.641, 5.636], [0.771, 4.534, 8.53], [8.822, 2.155, 8.677], [4.677, 1.736, 8.556], [6.822, 4.017, 10.395], [8.435, 2.931, 7.31], [2.802, 8.698, 9.41], [6.78, 5.085, 12.894], [3.148, 6.862, 13.226], [3.215, 1.048, 11.114], [1.352, 7.004, 6.562], [7.817, 1.752, 6.325], [5.42, 7.312, 5.474], [9.778, 3.491, 6.61], [0.374, 8.903, 10.424], [3.579, 0.453, 6.119], [10.201, 2.99, 10.64], [2.006, 3.444, 6.499], [3.821, 8.657, 10.655], [9.753, 10.49, 5.968], [1.272, 7.04, 8.196], [3.328, 7.732, 11.844], [5.799, 8.831, 6.041], [4.143, 10.147, 11.252], [2.869, 7.014, 6.014], [0.095, 1.554, 15.3], [7.788, 0.97, 9.091], [6.238, 1.427, 8.88], [0.658, 9.84, 6.464], [9.033, 5.155, 9.658], [2.009, 0.063, 5.909], [0.028, 4.319, 13.487], [0.725, 9.852, 8.073], [8.203, 0.798, 10.628], [10.22, 0.829, 12.075], [3.978, 0.544, 7.697], [3.627, 3.347, 6.322], [0.25, 5.728, 12.706], [2.95, 1.707, 12.532], [5.976, 8.555, 7.634], [4.214, 4.76, 5.723], [7.401, 4.099, 7.833], [1.61, 6.379, 13.368], [1.411, 9.625, 12.854], [3.944, 1.937, 9.982], [10.478, 4.488, 9.966], [5.221, 4.583, 13.399], [9.227, 1.888, 11.341], [3.652, 7.654, 14.486], [1.228, 8.578, 9.028], [0.665, 5.37, 11.12], [4.566, 9.791, 5.558], [4.319, 6.324, 6.218], [5.174, 4.427, 14.98], [4.105, 5.551, 12.821], [7.004, 4.295, 22.994], [9.591, 2.542, 24.092], [4.341, 9.544, 24.085], [3.034, 4.022, 19.007], [9.593, 9.541, 24.09], [8.444, 0.795, 24.518], [5.595, 6.043, 22.509], [2.873, 6.044, 22.705], [1.757, 4.295, 22.996], [5.713, 6.119, 20.33], [9.107, 9.352, 19.791], [0.445, 2.572, 20.356], [9.59, 6.04, 24.092], [5.635, 4.297, 24.469], [9.751, 4.214, 20.254], [7.391, 2.669, 19.017], [0.385, 7.797, 24.458], [0.89, 9.455, 18.442], [4.113, 10.183, 19.205], [1.758, 7.795, 22.988], [8.043, 7.764, 16.698], [8.443, 4.295, 24.52], [4.674, 2.16, 15.976], [0.384, 4.29, 24.466], [1.852, 5.714, 18.768], [9.822, 1.319, 19.29], [0.451, 9.636, 20.352], [4.477, 0.731, 17.531], [4.998, 9.505, 16.458], [7.006, 7.79, 22.99], [8.964, 4.139, 17.13], [2.87, 2.547, 22.708], [4.449, 7.567, 19.836], [1.51, 2.717, 18.606], [6.638, 0.776, 20.702], [0.346, 2.537, 22.51], [5.831, 2.751, 20.315], [8.125, 6.041, 22.698], [6.806, 7.729, 20.958], [5.592, 2.553, 22.509], [7.008, 0.795, 22.99], [2.87, 9.545, 22.697], [7.938, 0.54, 18.929], [5.634, 0.796, 24.457], [6.991, 9.42, 16.432], [5.523, 9.256, 20.254], [8.444, 7.787, 24.518], [6.967, 4.364, 20.908], [8.12, 2.546, 22.704], [3.194, 7.798, 24.515], [6.641, 5.702, 18.654], [4.341, 2.546, 24.095], [1.452, 0.829, 20.908], [1.755, 0.794, 22.991], [8.987, 10.21, 17.17], [3.194, 0.793, 24.516], [1.247, 7.801, 20.808], [0.343, 9.546, 22.505], [5.635, 7.795, 24.461], [9.521, 8.209, 17.919], [8.252, 4.607, 18.882], [3.194, 4.298, 24.526], [4.342, 6.045, 24.094], [0.56, 5.918, 20.276], [5.593, 9.54, 22.502], [0.371, 7.655, 16.574], [6.756, 9.349, 18.717], [4.462, 4.447, 20.343], [0.35, 6.04, 22.511], [4.429, 2.37, 18.899], [0.384, 0.79, 24.464], [8.117, 9.542, 22.708], [10.107, 9.026, 14.6], [0.669, 5.153, 16.301], [2.68, 0.397, 16.697], [7.736, 2.598, 15.667], [3.828, 10.213, 14.259], [6.699, 0.882, 17.235], [9.559, 6.799, 12.869], [7.278, 7.747, 12.616], [8.184, 2.735, 12.313], [7.331, 9.49, 14.46], [2.999, 8.046, 17.671], [2.614, 3.541, 14.902], [0.69, 0.944, 17.334], [9.559, 6.452, 19.025], [1.739, 4.203, 20.857], [1.182, 2.482, 13.731], [3.579, 4.442, 17.111]]}, "structure_after_r2SCAN": {"cell_angstrom": [10.5, 10.5, 30.0], "elements": "Si O Si O O Si Si O Si O O O O Si O Si O O O O Si O Si O O Si Si Si O O O O Si O O Si O O O Si O O O Si O Si O O O O O O O Si Si O O O O O O O Si Si Si O Si O O Si O O Hf Hf Hf Hf Hf O O O Hf Hf O Hf Hf O O O O O O Hf O O O O O O Hf Hf O Hf O O O O O O Hf O O O Hf O Hf O Hf Hf O O O O O Hf O Hf O O O O O Hf Hf O Hf Hf O O O O O O O O Ba Ba O Ba Ba O O Ba O O Ba O Dy O O Dy O", "tags": "11110010100100000000010111100001010100101010001010110011000111111111001122212222211122112112121211111212111212122212112122121212122112212111212211111111111111111", "positions_angstrom": [[7.556, 4.92, 9.225], [5.594, 2.833, 12.4], [4.198, 3.004, 15.816], [1.834, 0.513, 10.571], [0.617, 8.298, 5.966], [5.634, 7.336, 8.647], [6.988, 3.54, 11.929], [6.863, 6.361, 9.096], [0.883, 10.072, 11.502], [8.092, 10.269, 8.042], [0.619, 5.64, 6.102], [5.217, 7.97, 10.058], [3.835, 1.949, 5.476], [0.667, 4.243, 6.932], [4.625, 6.351, 7.821], [8.202, 0.136, 6.448], [4.425, 3.103, 7.717], [7.179, 9.641, 5.636], [0.771, 4.534, 8.53], [8.822, 2.155, 8.677], [4.677, 1.736, 8.556], [6.926, 3.971, 10.383], [8.435, 2.931, 7.31], [2.853, 8.757, 9.272], [6.683, 4.854, 12.891], [3.323, 6.568, 12.86], [3.304, 0.917, 11.157], [1.352, 7.004, 6.562], [7.817, 1.752, 6.325], [5.42, 7.312, 5.474], [9.778, 3.491, 6.61], [0.452, 8.855, 10.426], [3.579, 0.453, 6.119], [10.248, 2.918, 10.572], [2.006, 3.444, 6.499], [3.783, 8.53, 10.574], [9.753, 10.49, 5.968], [1.272, 7.04, 8.196], [3.117, 7.367, 11.441], [5.799, 8.831, 6.041], [4.114, 9.952, 11.296], [2.869, 7.014, 6.014], [0.301, 0.987, 15.352], [7.788, 0.97, 9.091], [6.238, 1.427, 8.88], [0.658, 9.84, 6.464], [9.081, 5.16, 9.655], [2.009, 0.063, 5.909], [0.41, 4.01, 13.541], [0.725, 9.852, 8.073], [8.236, 0.784, 10.612], [10.262, 0.742, 12.055], [3.978, 0.544, 7.697], [3.627, 3.347, 6.322], [0.448, 5.462, 12.81], [3.147, 1.545, 12.599], [5.976, 8.555, 7.634], [4.214, 4.76, 5.723], [7.401, 4.099, 7.833], [1.812, 6.245, 13.389], [1.503, 9.59, 12.866], [3.99, 1.828, 10.009], [10.512, 4.447, 9.983], [5.132, 4.21, 13.228], [9.308, 1.83, 11.32], [4.307, 7.402, 13.766], [1.264, 8.575, 9.008], [0.735, 5.238, 11.171], [4.566, 9.791, 5.558], [4.319, 6.324, 6.218], [5.008, 4.029, 14.79], [3.996, 5.083, 12.516], [7.552, 3.689, 23.019], [10.139, 1.936, 24.118], [4.889, 8.938, 24.11], [3.512, 3.442, 19.061], [10.141, 8.936, 24.115], [8.992, 0.189, 24.543], [6.143, 5.437, 22.534], [3.421, 5.438, 22.73], [2.305, 3.689, 23.021], [6.24, 5.524, 20.368], [9.573, 8.771, 19.846], [0.957, 1.978, 20.406], [10.138, 5.435, 24.117], [6.183, 3.692, 24.494], [10.262, 3.63, 20.283], [7.867, 2.058, 19.063], [0.932, 7.191, 24.484], [1.313, 8.938, 18.466], [4.634, 9.581, 19.215], [2.305, 7.189, 23.014], [8.521, 7.271, 16.608], [8.991, 3.689, 24.545], [5.099, 1.67, 15.93], [0.932, 3.684, 24.491], [2.342, 5.147, 18.814], [10.291, 0.733, 19.383], [0.924, 9.064, 20.395], [4.887, 0.207, 17.585], [5.355, 8.948, 16.451], [7.554, 7.184, 23.015], [9.463, 3.438, 17.202], [3.418, 1.941, 22.734], [4.958, 6.972, 19.906], [1.988, 2.127, 18.643], [7.126, 0.161, 20.734], [0.894, 1.931, 22.535], [6.316, 2.162, 20.358], [8.673, 5.435, 22.724], [7.337, 7.133, 20.972], [6.14, 1.947, 22.534], [7.556, 0.189, 23.016], [3.418, 8.94, 22.722], [8.415, -0.046, 19.008], [6.181, 0.19, 24.482], [7.348, 8.895, 16.536], [6.039, 8.648, 20.308], [8.992, 7.182, 24.543], [7.486, 3.76, 20.922], [8.668, 1.94, 22.729], [3.742, 7.192, 24.541], [7.172, 5.124, 18.682], [4.889, 1.94, 24.12], [1.977, 0.231, 20.926], [2.303, 0.188, 23.016], [9.393, 9.697, 17.249], [3.742, 0.187, 24.541], [1.742, 7.222, 20.788], [0.891, 8.94, 22.53], [6.183, 7.189, 24.486], [9.942, 7.66, 17.946], [8.748, 3.981, 18.928], [3.741, 3.692, 24.551], [4.89, 5.439, 24.12], [1.044, 5.336, 20.307], [6.141, 8.934, 22.527], [0.812, 7.165, 16.605], [7.257, 8.719, 18.74], [4.98, 3.863, 20.361], [0.898, 5.434, 22.537], [4.888, 1.788, 18.952], [0.932, 0.184, 24.489], [8.665, 8.936, 22.733], [10.417, 8.541, 14.662], [1.048, 4.64, 16.439], [3.08, -0.101, 16.735], [8.217, 1.865, 15.704], [4.068, 9.968, 14.333], [7.036, 0.306, 17.35], [9.687, 6.422, 13.062], [7.254, 7.423, 13.011], [8.314, 2.687, 12.315], [7.722, 9.268, 14.6], [3.412, 7.527, 17.859], [2.73, 2.754, 15.193], [1.083, 0.431, 17.375], [10.073, 5.853, 18.982], [2.254, 3.614, 20.876], [1.313, 2.029, 13.792], [3.999, 3.871, 17.158]]}, "notes_on_the_results": {"known_limit": "Where our DFT code holds a lanthanide's 4f shell in the core, it uses pslibrary's PAW files with an added f projector. That projector was set by agreement with VASP, so a repeat in VASP isn't wholly independent. "}, "run_times": ["melt and quench of 2 cells with the learned potential PET-MAD, 64 runs (161 atoms): 2,192 to 5,043 s each on 4 vCPUs (AMD EPYC, Intel Xeon).", "r²SCAN relaxation in our DFT code, 128 runs (161 atoms): 113 to 1,314 s each on 16 vCPUs (AMD EPYC, Intel Xeon).", "HSE06 single point in our DFT code, 4 runs (161 atoms): 537 to 1,134 s each on 16 vCPUs (AMD EPYC, Intel Xeon)."]}